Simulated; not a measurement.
{"formula": "C14H14O2S2", "space_group": "C2/c", "property": "band gap", "method": {"name": "HSE06, without phonons or spin–orbit coupling, but for the values that name the coupling", "program": "dft", "known_error": ""}, "notes": ["HSE06's band edges were sought on its k-mesh, at points where the ground state's bands lie at or near their edges, and where its own levels pointed to a narrower gap. So a place that symmetry doesn't fix is usually taken from those bands, and is only rough.", "Coordinates of k are in the reciprocal axes of the conventional cell."], "values": {"band_gap_eV": 3.95, "gap_type": "indirect", "valence_top_at": "Γ", "conduction_bottom_at": "near k = (0, 0.63, 0)", "least_direct_gap_eV": 4.0, "least_direct_gap_at": "Γ", "band_gap_with_spin_orbit_eV": 3.95}, "structure": {"cell": {"a": 17.401, "b": 8.941, "c": 8.824, "beta": 117.01}, "sites": [["C", "8f", 0.0341, 0.242, 0.2297], ["C", "8f", 0.0352, 0.0367, 0.7308], ["C", "8f", 0.0656, 0.104, 0.2117], ["C", "8f", 0.0906, 0.1433, 0.7043], ["C", "8f", 0.1354, 0.3758, 0.9302], ["C", "8f", 0.1477, 0.0619, 0.6707], ["C", "8f", 0.2194, 0.1045, 0.6345], ["H", "8f", 0.0612, 0.3451, 0.2106], ["H", "8f", 0.0977, 0.3192, 0.9831], ["H", "8f", 0.1315, 0.4961, 0.9459], ["H", "8f", 0.2026, 0.34, 0.9941], ["H", "8f", 0.2063, 0.0714, 0.5057], ["H", "8f", 0.2291, 0.2251, 0.6475], ["H", "8f", 0.2214, 0.4522, 0.2774], ["O", "8f", 0.1334, 0.088, 0.1742], ["S", "8f", 0.089, 0.3386, 0.7041]], "relaxed_in": "r²SCAN+rVV10", "starting_structure": "a measured one from the Crystallography Open Database"}, "ground_state": {"method": "r²SCAN+rVV10", "program": "dft", "energy_above_hull_meV_per_atom": 178, "band_gap_eV": 3.2, "magnetic_order": "none"}, "notes_on_the_results": {"notes": ["Spin–orbit coupling doesn't change the gap in r²SCAN on this structure, and so is taken not to change HSE06's.", "The remaining notes are on the crystal's structure and ground state.", "Its volume ends 8% smaller than in the measured structure from which it began. The calculation leaves out thermal and zero-point expansion."]}, "run_times": {"this_property": ["HSE06 single point with band energies (64 atoms, 12 k-points, bands at 7 k-points): 32 s on 16 vCPUs (Intel Xeon).", "r²SCAN single point, 2 runs (64 atoms): 9 s (16 k-points) and 24 s (72 k-points) on 16 vCPUs (Intel Xeon).", "r²SCAN single point with band energies, 3 runs (64 atoms, 16 k-points): from 26 s (bands at 15 k-points) to 35 s (bands at 32 k-points) on 16 vCPUs (Intel Xeon), summing to 91 s.", "r²SCAN+SOC single point with band energies (64 atoms, 16 k-points, with a search for the band edges over many further k-points): 60 s on 16 vCPUs (Intel Xeon).", "Together these used 58 vCPU-minutes.", "Of these, the runs added for a study of the band edges with spin–orbit coupling (methods run: r²SCAN, r²SCAN+SOC) used 49 vCPU-minutes.", "A calculation may also rest on runs that weren't added for it."]}}